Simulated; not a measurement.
{"formula": "KScUSe5", "space_group": "Cmcm", "property": "magnetic ground state among collinear orders", "method": {"name": "r²SCAN+rVV10", "program": "dft", "known_error": "On compounds of Ce, Yb and the actinides in our tests, it told rightly whether a magnet has a net moment or is an antiferromagnet in 29 of 41, and gave moments to 30 of 43 that have no magnetic order. Its competing phases and elements may have used any of our builds. Put on one zero, their energies agreed within 0.13 meV per atom in nine of ten, but about one magnetic run in fifty ended in another state."}, "notes": ["The moments are spins alone, and a site's is that within a sphere whose radius is about 0.4 of its atom's shortest bond.", "A label such as Se1 counts that element's sites, in the structure's order.", "The values with spin–orbit coupling rest on a further run, with no atom moved and the spins started along c. All the others leave it out. A small change in an actinide's spin doesn't show that the coupling matters little.", "A partly filled 5f shell has several states in r²SCAN, and a calculation can end in one that is up to 0.1 eV per atom above the lowest, with another gap and another ranking of the magnetic orders.", "The moments on uranium are the spins alone, without the orbital moment, which opposes the spin and is usually as large or larger. The real moments on uranium, and their order, may be quite different, or they may vanish.", "The fillings of the 5f orbitals in these states weren't compared, so some of the difference between them may not be a coupling of the spins.", "r²SCAN puts the filled 5f levels of uranium too high and the empty ones too low, so the real gap may be much wider than r²SCAN's."], "caution": "Some of these results are doubtful; see the notes after them.", "structure": {"cell": {"a": 3.975, "b": 20.225, "c": 10.531}, "sites": [["K", "4c", 0, 0.1517, 0.25], ["Sc", "4a", 0, 0, 0], ["U", "4c", 0, 0.3727, 0.25], ["Se", "4c", 0, 0.9762, 0.25], ["Se", "8f", 0, 0.2165, 0.6373], ["Se", "8f", 0, 0.4091, 0.5209]], "relaxed_in": "r²SCAN+rVV10", "starting_structure": "a guess, made by putting other elements into another crystal's structure, and relaxing or resizing it with learned potentials"}, "values": {"magnetic_order": "antiferromagnetic", "kind_of_order_is_decided_in_this_method": true, "net_moment_μB_per_formula_unit": 0.0, "site_moments_μB": {"U": [1.98, -1.98], "Se1": [0.03, -0.03], "Se2": [0.03, -0.03]}, "with_spin_orbit": {"sizes_of_spin_moments_μB": {"U": 1.85}}, "without_it_on_the_same_k_points": {"sizes_of_spin_moments_μB": {"U": 1.98}}, "list_of_orders": [{"order": "the ground state's order (spins opposed in none of the U–U pairs at 3.97 Å, half at 7.38 Å and half at 7.49 Å)", "energy_meV_per_magnetic_atom": -37}, {"order": "spins opposed in all of the U–U pairs at 3.97 Å, none at 7.38 Å and half at 7.49 Å", "energy_meV_per_magnetic_atom": -32}, {"order": "spins opposed in all of the U–U pairs at 3.97 Å, half at 7.38 Å and half at 7.49 Å", "energy_meV_per_magnetic_atom": -32}, {"order": "spins opposed in all of the U–U pairs at 3.97 Å, all at 7.38 Å and half at 7.49 Å", "energy_meV_per_magnetic_atom": -32}, {"order": "parallel spins", "energy_meV_per_magnetic_atom": 0}]}, "ground_state": {"method": "r²SCAN+rVV10", "program": "dft", "energy_above_hull_meV_per_atom": 0}, "notes_on_the_results": {"notes": ["By their coarse meshes of k-points, the list's energies can be several meV off.", "Spins are parallel out to 3.98 Å, and opposed in half of the U–U pairs at 7.37 Å and in half at 7.50 Å.", "This is the lowest state found from nine collinear starts. The list's distances and energies, per U, are from rougher runs with fewer k-points, on the structure relaxed from parallel spins. With the two compared states relaxed and with the full k-points, this state lies 38 meV per U below parallel spins. The list leaves out further states, from +0.1 up.", "The ground state's band edges weren't searched for again with spin–orbit coupling, so its gap with that may be too wide."]}}